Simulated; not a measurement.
{"material": "amorphous La₀.₉Hf₀.₁O₁.₁₃N₀.₂₈ on 4H-SiC", "family": "amorphous insulators on GaN and silicon carbide", "design": {"channel": "4H-SiC", "host": "La", "guest": "Hf", "share": 0.1, "nitrogen": 0.2}, "what": "one cell of amorphous La₀.₉Hf₀.₁O₁.₁₃N₀.₂₈", "formula": "Hf4La35N11O44", "method": "Quenched from the melt with the learned potential PET-MAD, which also gave the vibrations, and relaxed with its cell in r²SCAN (our DFT code). The gap with vibrations is from one snapshot, so its difference from the gap at rest is noisy. A gap is at Γ. It passes over one filled level for every 20 anions, and up to as many empty ones that are spread over fewer than ten atoms. The optical permittivity is from r²SCAN in VASP.", "check_against_measurements": {"summary": "Barriers for holes were compared with 18 photoemission values from three groups, mostly of simple oxides on GaN. A change of insulator within one group's values was 0.63 eV off, against 1.03 eV for predicting no change, but among the metal oxides alone it was hardly better than predicting no change. Barriers for electrons failed the same check (1.6 eV off, no better than no change), and oxynitrides, the interface's own dipole and the other properties are unchecked.", "properties": {"barrier for holes": {"bar": "missed, with an error in a change of 0.63 eV, where 0.5 was allowed and predicting no change gives 1.03", "least_change_taken_as_resolved": "0.65 eV"}}, "failed": {"barrier for electrons": "an error in a change of 1.63 eV, against a bar of 0.50 and 1.60 for predicting no change"}}, "known_limit": "Against 12 measured cases on GaN and SiC, ten of this method's conduction edges were within about 0.8 eV, as often high as low. MgO's was about 3 eV too low, and that of an oxide of Al and Ti 1.5 eV too high. So a change in the barrier for electrons between insulators was no better than predicting none.", "caveats": ["By our own rule, a cell is partly crystallised if its cations' strongest Bragg peak is over half a perfect crystal's. Glassy ones have 0.15 to 0.4 of it, and some lie between.", "The hybrid's gaps of these glasses can miss those of real films by about 2 eV either way. Silica's is 9.9 eV against a measured 8.9 (Afanas'ev and Stesmans, 2000), and MgO's barriers on GaN are 2.3 eV for holes and 0.1 for electrons, against a measured 1.2 and 2.8 (Supardan and colleagues, 2019)."], "quench_ps": 14.4, "partly_crystallised": false, "density_g_cm3": 6.209, "optical_permittivity_zz": 4.705, "gap_ev": {"r2scan": 2.328, "hse06": 3.105, "dielectric_dependent_pbe0": 3.559, "dielectric_dependent_pbe0_with_vibrations": 3.544}, "cations": {"Hf": {"anions_around": 4.5, "median_bond_angstrom": 2.012}, "La": {"anions_around": 5.771, "median_bond_angstrom": 2.456}}, "largest_force_left_ev_angstrom": 0.033, "structure_from_learned_potential": {"lattice_angstrom": [[11.966, 0.0, 0.0], [0.0, 11.966, 0.0], [0.0, 0.0, 11.966]], "sites_fractional": [["La", 0.1479, 0.0375, 0.8089], ["O", 0.3141, 0.7462, 0.3301], ["La", 0.7083, 0.3984, 0.7023], ["La", 0.2378, 0.7645, 0.512], ["O", 0.2412, 0.6688, 0.6871], ["La", 0.4102, 0.3069, 0.5255], ["La", 0.9527, 0.3112, 0.5346], ["O", 0.9054, 0.0791, 0.1044], ["O", 0.0473, 0.7904, 0.4701], ["La", 0.5237, 0.2351, 0.0278], ["O", 0.9965, 0.4563, 0.6596], ["O", 0.0288, 0.3506, 0.0226], ["O", 0.1605, 0.9556, 0.2356], ["La", 0.8156, 0.3807, 0.2886], ["O", 0.8088, 0.1752, 0.3302], ["La", 0.9881, 0.8862, 0.6256], ["O", 0.1995, 0.3138, 0.5061], ["Hf", 0.6411, 0.0257, 0.8569], ["O", 0.3728, 0.0291, 0.4449], ["N", 0.6171, 0.9487, 0.0026], ["O", 0.312, 0.923, 0.847], ["La", 0.7302, 0.7019, 0.2257], ["O", 0.8848, 0.6947, 0.3251], ["La", 0.6071, 0.7437, 0.9062], ["La", 0.8916, 0.6211, 0.8057], ["La", 0.6954, 0.1296, 0.4711], ["O", 0.1873, 0.2183, 0.2416], ["La", 0.8855, 0.9092, 0.9786], ["N", 0.8716, 0.7275, 0.6395], ["N", 0.8035, 0.4238, 0.8694], ["O", 0.5872, 0.301, 0.434], ["La", 0.6914, 0.8007, 0.6014], ["N", 0.0341, 0.8766, 0.8468], ["N", 0.784, 0.2319, 0.6258], ["La", 0.3997, 0.9605, 0.6662], ["O", 0.7955, 0.7321, 0.9324], ["N", 0.0209, 0.1583, 0.6881], ["N", 0.1969, 0.9359, 0.6264], ["La", 0.01, 0.1422, 0.2642], ["La", 0.9371, 0.6123, 0.4878], ["O", 0.536, 0.1757, 0.2197], ["O", 0.6401, 0.48, 0.2893], ["Hf", 0.5387, 0.3363, 0.2705], ["O", 0.6442, 0.9773, 0.3583], ["O", 0.3605, 0.1287, 0.0649], ["Hf", 0.859, 0.1084, 0.7054], ["O", 0.8178, 0.8706, 0.1767], ["O", 0.6432, 0.7121, 0.4084], ["La", 0.191, 0.4938, 0.6101], ["O", 0.3839, 0.3304, 0.3257], ["O", 0.1851, 0.2123, 0.8859], ["O", 0.2227, 0.4121, 0.7776], ["La", 0.2169, 0.29, 0.0595], ["N", 0.8041, 0.0775, 0.8667], ["O", 0.2983, 0.7671, 0.0455], ["O", 0.0192, 0.0467, 0.4238], ["O", 0.5115, 0.3829, 0.6922], ["La", 0.3641, 0.282, 0.797], ["O", 0.3922, 0.9195, 0.2021], ["La", 0.4093, 0.9472, 0.0112], ["O", 0.8423, 0.5332, 0.1501], ["N", 0.7987, 0.4538, 0.4841], ["O", 0.0918, 0.7357, 0.1794], ["N", 0.4466, 0.7944, 0.5672], ["La", 0.9848, 0.8569, 0.2989], ["La", 0.6988, 0.4771, 0.0376], ["N", 0.7199, 0.286, 0.107], ["La", 0.7133, 0.0474, 0.1888], ["La", 0.6194, 0.5294, 0.4682], ["O", 0.5183, 0.1371, 0.8532], ["La", 0.8606, 0.2392, 0.9892], ["O", 0.3849, 0.4991, 0.5311], ["La", 0.0515, 0.3477, 0.8216], ["La", 0.1914, 0.4096, 0.33], ["La", 0.395, 0.5547, 0.0486], ["O", 0.4324, 0.6414, 0.8786], ["La", 0.0361, 0.5599, 0.0951], ["O", 0.1232, 0.5561, 0.4415], ["O", 0.6004, 0.8982, 0.7576], ["O", 0.0581, 0.6029, 0.9121], ["O", 0.3769, 0.3634, 0.9691], ["O", 0.336, 0.1564, 0.6513], ["La", 0.3448, 0.1002, 0.2652], ["O", 0.6403, 0.6326, 0.7022], ["O", 0.2165, 0.4816, 0.1372], ["O", 0.5131, 0.4117, 0.1207], ["La", 0.4434, 0.612, 0.6868], ["La", 0.4859, 0.8519, 0.3801], ["Hf", 0.2426, 0.8139, 0.1981], ["O", 0.0008, 0.3362, 0.3367], ["La", 0.1822, 0.1002, 0.5233], ["O", 0.8048, 0.9845, 0.6031], ["O", 0.5857, 0.6445, 0.071], ["La", 0.1942, 0.7491, 0.8623]]}, "structure_after_r2scan": {"lattice_angstrom": [[12.366, 0.004, -0.217], [0.004, 11.004, -0.347], [-0.217, -0.347, 12.659]], "sites_fractional": [["La", 0.1474, 0.0326, 0.7892], ["O", 0.305, 0.7272, 0.3305], ["La", 0.6595, 0.3669, 0.7497], ["La", 0.2347, 0.7423, 0.5102], ["O", 0.2404, 0.6629, 0.6818], ["La", 0.4116, 0.2985, 0.5188], ["La", 0.9441, 0.2803, 0.537], ["O", 0.92, 0.0803, 0.0957], ["O", 0.0447, 0.8027, 0.4704], ["La", 0.5252, 0.2336, 0.0392], ["O", 0.0057, 0.4476, 0.6535], ["O", 0.0381, 0.3441, 0.0121], ["O", 0.168, 0.9615, 0.2767], ["La", 0.832, 0.3855, 0.2751], ["O", 0.806, 0.1694, 0.3214], ["La", 0.9851, 0.883, 0.6284], ["O", 0.2135, 0.2933, 0.4761], ["Hf", 0.6351, 0.0422, 0.8585], ["O", 0.3932, 0.0495, 0.4355], ["N", 0.5925, 0.9801, 0.995], ["O", 0.3051, 0.9155, 0.8499], ["La", 0.7079, 0.7259, 0.2694], ["O", 0.8687, 0.6918, 0.3426], ["La", 0.6092, 0.7535, 0.9199], ["La", 0.8771, 0.6055, 0.7932], ["La", 0.6959, 0.1231, 0.4517], ["O", 0.2026, 0.223, 0.2248], ["La", 0.9053, 0.908, 0.9604], ["N", 0.8684, 0.7158, 0.6341], ["N", 0.7849, 0.4289, 0.8832], ["O", 0.5865, 0.3066, 0.4372], ["La", 0.691, 0.7961, 0.6142], ["N", 0.0381, 0.8623, 0.8359], ["N", 0.7586, 0.2389, 0.6303], ["La", 0.3904, 0.9595, 0.68], ["O", 0.7938, 0.7426, 0.9109], ["N", 0.9932, 0.156, 0.7012], ["N", 0.1997, 0.9382, 0.621], ["La", 0.0314, 0.1511, 0.2525], ["La", 0.9499, 0.603, 0.4879], ["O", 0.5458, 0.183, 0.2251], ["O", 0.6589, 0.4905, 0.3048], ["Hf", 0.5423, 0.3558, 0.2803], ["O", 0.6425, 0.9517, 0.3416], ["O", 0.3633, 0.1199, 0.0675], ["Hf", 0.8372, 0.1103, 0.7079], ["O", 0.8164, 0.8689, 0.1895], ["O", 0.638, 0.7128, 0.445], ["La", 0.1921, 0.4599, 0.6087], ["O", 0.3925, 0.3457, 0.3255], ["O", 0.1944, 0.2162, 0.8735], ["O", 0.2242, 0.4416, 0.7896], ["La", 0.2239, 0.2854, 0.0521], ["N", 0.7984, 0.0679, 0.8615], ["O", 0.2711, 0.7523, 0.0544], ["O", 0.0169, 0.1027, 0.4267], ["O", 0.4769, 0.3936, 0.6895], ["La", 0.3608, 0.2942, 0.8017], ["O", 0.3816, 0.9061, 0.2036], ["La", 0.3944, 0.9194, 0.0147], ["O", 0.8554, 0.5299, 0.1399], ["N", 0.8342, 0.4294, 0.4613], ["O", 0.0835, 0.7349, 0.1931], ["N", 0.4322, 0.8002, 0.5662], ["La", 0.976, 0.8522, 0.3034], ["La", 0.7024, 0.491, 0.0493], ["N", 0.7229, 0.2782, 0.0959], ["La", 0.7219, 0.0521, 0.1762], ["La", 0.6697, 0.5008, 0.4947], ["O", 0.5555, 0.2, 0.845], ["La", 0.8626, 0.245, 0.9853], ["O", 0.3625, 0.5056, 0.5333], ["La", 0.0593, 0.3615, 0.8247], ["La", 0.2078, 0.4275, 0.3227], ["La", 0.3986, 0.5664, 0.0524], ["O", 0.4411, 0.6541, 0.885], ["La", 0.0359, 0.5501, 0.0882], ["O", 0.1327, 0.5572, 0.4596], ["O", 0.5886, 0.9025, 0.7619], ["O", 0.0419, 0.5811, 0.9037], ["O", 0.3833, 0.3679, 0.9762], ["O", 0.3322, 0.1685, 0.6474], ["La", 0.3594, 0.1108, 0.2599], ["O", 0.6436, 0.5968, 0.6882], ["O", 0.2227, 0.4846, 0.135], ["O", 0.5168, 0.425, 0.138], ["La", 0.4407, 0.6125, 0.6813], ["La", 0.4742, 0.8475, 0.3943], ["Hf", 0.2367, 0.8084, 0.2116], ["O", 0.0203, 0.3619, 0.2849], ["La", 0.1969, 0.0774, 0.4904], ["O", 0.8024, 0.9783, 0.5952], ["O", 0.5829, 0.6721, 0.0806], ["La", 0.1879, 0.7154, 0.8533]]}, "run_times": ["r²SCAN and HSE06 on the channel's crystal in our DFT code (8 atoms): 8 s on 16 vCPUs (Intel Xeon).", "melt, quench and vibrations of the glass with PET-MAD, 6 runs (94 atoms): 772 to 1,903 s each on 4 vCPUs (AMD EPYC, Intel Xeon).", "r²SCAN relaxation of the glass in our DFT code, 6 runs (94 atoms): 177 to 720 s each on 16 vCPUs (AMD EPYC, Intel Xeon).", "levels of the glass in our DFT code, once with HSE06 and twice with dielectric-dependent PBE0, 6 runs (94 atoms): 353 to 561 s each on 16 vCPUs (AMD EPYC, Intel Xeon).", "melt and quench of the insulator on the channel with PET-MAD, 10 runs (268 atoms): 958 to 1,598 s each on 16 vCPUs (AMD EPYC, Intel Xeon).", "r²SCAN relaxation of the stack in our DFT code, 10 runs (364 atoms): 292 to 1,184 s each on 16 vCPUs (AMD EPYC, Intel Xeon)."]}